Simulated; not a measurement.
{"material": "amorphous Dy₂Si₂O₇ on GaN", "family": "amorphous insulators on GaN and silicon carbide", "design": {"channel": "GaN", "host": "Dy", "guest": "Si", "share": 0.5, "nitrogen": 0}, "what": "one cell of amorphous Dy₂Si₂O₇", "formula": "Dy20O70Si20", "method": "Quenched from the melt with the learned potential PET-MAD, which also gave the vibrations, and relaxed with its cell in r²SCAN (our DFT code). The gap with vibrations is from one snapshot, so its difference from the gap at rest is noisy. A gap is at Γ. It passes over one filled level for every 20 anions, and up to as many empty ones that are spread over fewer than ten atoms. The optical permittivity is from r²SCAN in VASP.", "check_against_measurements": {"summary": "Barriers for holes were compared with 18 photoemission values from three groups, mostly of simple oxides on GaN. A change of insulator within one group's values was 0.63 eV off, against 1.03 eV for predicting no change, but among the metal oxides alone it was hardly better than predicting no change. Barriers for electrons failed the same check (1.6 eV off, no better than no change), and oxynitrides, the interface's own dipole and the other properties are unchecked.", "properties": {"barrier for holes": {"bar": "missed, with an error in a change of 0.63 eV, where 0.5 was allowed and predicting no change gives 1.03", "least_change_taken_as_resolved": "0.65 eV"}}, "failed": {"barrier for electrons": "an error in a change of 1.63 eV, against a bar of 0.50 and 1.60 for predicting no change"}}, "known_limit": "Against 12 measured cases on GaN and SiC, ten of this method's conduction edges were within about 0.8 eV, as often high as low. MgO's was about 3 eV too low, and that of an oxide of Al and Ti 1.5 eV too high. So a change in the barrier for electrons between insulators was no better than predicting none. Where our DFT code holds a lanthanide's 4f shell in the core, it uses pslibrary's PAW files with an added f projector. That projector was set by agreement with VASP, so a repeat in VASP isn't wholly independent.", "caveats": ["The learned potential treated Dy as Y. DFT has Dy with its 4f shell in the core, so the edges leave out any 4f levels.", "By our own rule, a cell is partly crystallised if its cations' strongest Bragg peak is over half a perfect crystal's. Glassy ones have 0.15 to 0.4 of it, and some lie between.", "The hybrid's gaps of these glasses can miss those of real films by about 2 eV either way. Silica's is 9.9 eV against a measured 8.9 (Afanas'ev and Stesmans, 2000), and MgO's barriers on GaN are 2.3 eV for holes and 0.1 for electrons, against a measured 1.2 and 2.8 (Supardan and colleagues, 2019)."], "quench_ps": 13.8, "partly_crystallised": false, "density_g_cm3": 5.483, "optical_permittivity_zz": 3.007, "gap_ev": {"r2scan": 4.577, "hse06": 5.671, "dielectric_dependent_pbe0": 7.209, "dielectric_dependent_pbe0_with_vibrations": 7.045}, "cations": {"Dy": {"anions_around": 6.7, "median_bond_angstrom": 2.338}, "Si": {"anions_around": 4.0, "median_bond_angstrom": 1.626}}, "largest_force_left_ev_angstrom": 0.028, "structure_from_learned_potential": {"lattice_angstrom": [[11.488, 0.0, 0.0], [0.0, 11.488, 0.0], [0.0, 0.0, 11.488]], "sites_fractional": [["O", 0.567, 0.201, 0.0283], ["Dy", 0.5781, 0.7511, 0.9921], ["O", 0.8208, 0.9375, 0.7686], ["O", 0.1999, 0.2613, 0.3799], ["Dy", 0.4649, 0.2219, 0.2062], ["O", 0.352, 0.3002, 0.7155], ["Dy", 0.37, 0.5831, 0.2246], ["O", 0.5243, 0.8271, 0.1717], ["O", 0.5754, 0.5455, 0.2839], ["Si", 0.7635, 0.2994, 0.2616], ["O", 0.4036, 0.8569, 0.9819], ["Si", 0.8427, 0.7361, 0.1264], ["O", 0.6903, 0.3772, 0.8751], ["Si", 0.6849, 0.5281, 0.1959], ["O", 0.7926, 0.2102, 0.1579], ["O", 0.7562, 0.6137, 0.6685], ["O", 0.3774, 0.6957, 0.3675], ["Si", 0.3557, 0.8184, 0.8517], ["Dy", 0.9113, 0.0431, 0.1848], ["O", 0.7647, 0.4514, 0.5035], ["O", 0.6617, 0.1589, 0.7922], ["Dy", 0.6253, 0.9793, 0.7506], ["Dy", 0.3096, 0.5353, 0.948], ["O", 0.3691, 0.376, 0.4924], ["Si", 0.87, 0.9917, 0.649], ["O", 0.9904, 0.4555, 0.4199], ["O", 0.1095, 0.2616, 0.7086], ["O", 0.6442, 0.5974, 0.8831], ["Dy", 0.1242, 0.7761, 0.1089], ["Si", 0.4101, 0.9068, 0.6149], ["O", 0.0926, 0.7656, 0.2931], ["O", 0.9582, 0.6543, 0.1194], ["Si", 0.5054, 0.0795, 0.9846], ["O", 0.7821, 0.7774, 0.0054], ["O", 0.841, 0.2768, 0.3793], ["Si", 0.0449, 0.0488, 0.9593], ["O", 0.3876, 0.3859, 0.2783], ["Si", 0.7575, 0.5978, 0.5266], ["O", 0.8612, 0.0105, 0.3716], ["Si", 0.1749, 0.1471, 0.294], ["O", 0.6305, 0.7951, 0.7941], ["Dy", 0.5512, 0.766, 0.3741], ["Si", 0.7409, 0.9846, 0.4366], ["O", 0.1411, 0.5794, 0.886], ["O", 0.2081, 0.0266, 0.3504], ["O", 0.6298, 0.0594, 0.3927], ["O", 0.2761, 0.9118, 0.5809], ["Si", 0.1787, 0.2729, 0.0777], ["Si", 0.4926, 0.048, 0.4317], ["O", 0.2653, 0.3318, 0.9812], ["O", 0.6417, 0.4662, 0.0776], ["O", 0.4412, 0.9269, 0.3845], ["O", 0.0119, 0.5243, 0.6937], ["Dy", 0.8334, 0.4481, 0.7534], ["O", 0.4788, 0.4347, 0.9077], ["O", 0.913, 0.3236, 0.5981], ["O", 0.2573, 0.1978, 0.1763], ["O", 0.9521, 0.9012, 0.5822], ["O", 0.9008, 0.5695, 0.8767], ["O", 0.4367, 0.0362, 0.1078], ["O", 0.7484, 0.0187, 0.5775], ["O", 0.4487, 0.6169, 0.0577], ["O", 0.0934, 0.3642, 0.1369], ["Dy", 0.2493, 0.844, 0.3867], ["O", 0.2811, 0.5187, 0.6459], ["O", 0.9005, 0.2776, 0.8141], ["Dy", 0.2302, 0.1922, 0.8292], ["Si", 0.4097, 0.8931, 0.1239], ["Dy", 0.1162, 0.8642, 0.6881], ["O", 0.9431, 0.109, 0.6599], ["O", 0.2199, 0.8221, 0.8448], ["O", 0.4869, 0.7945, 0.5793], ["O", 0.1005, 0.0307, 0.8312], ["O", 0.2903, 0.8531, 0.1806], ["O", 0.7193, 0.8468, 0.4286], ["Dy", 0.9406, 0.8153, 0.4042], ["Si", 0.8877, 0.3756, 0.468], ["Dy", 0.7673, 0.2014, 0.9454], ["Si", 0.609, 0.4758, 0.9415], ["O", 0.1192, 0.7442, 0.5272], ["O", 0.6254, 0.3033, 0.2972], ["O", 0.8734, 0.8463, 0.2078], ["O", 0.2085, 0.5947, 0.1252], ["O", 0.0631, 0.951, 0.0587], ["O", 0.7915, 0.4413, 0.2367], ["O", 0.4859, 0.0271, 0.5789], ["O", 0.9083, 0.0816, 0.981], ["O", 0.6196, 0.6149, 0.4963], ["Dy", 0.52, 0.2773, 0.808], ["Dy", 0.5586, 0.428, 0.4345], ["Dy", 0.0572, 0.5172, 0.2266], ["Si", 0.283, 0.3727, 0.3761], ["O", 0.4098, 0.689, 0.8307], ["O", 0.5101, 0.4444, 0.6436], ["O", 0.5989, 0.9829, 0.9469], ["O", 0.0466, 0.1474, 0.2421], ["O", 0.2113, 0.4938, 0.365], ["O", 0.4151, 0.1243, 0.8833], ["Dy", 0.5493, 0.6525, 0.6969], ["Dy", 0.8137, 0.7458, 0.8219], ["O", 0.4356, 0.1624, 0.3796], ["O", 0.7329, 0.6595, 0.1828], ["Dy", 0.1219, 0.561, 0.541], ["Si", 0.0266, 0.6017, 0.8139], ["Si", 0.9747, 0.2385, 0.6993], ["Si", 0.3685, 0.413, 0.6328], ["O", 0.1185, 0.1716, 0.9943], ["O", 0.0044, 0.7387, 0.7799], ["O", 0.4189, 0.9122, 0.7595], ["O", 0.8617, 0.6551, 0.4592]]}, "structure_after_r2scan": {"lattice_angstrom": [[11.488, -0.149, 0.133], [-0.149, 11.571, 0.163], [0.133, 0.163, 11.243]], "sites_fractional": [["O", 0.5592, 0.2122, 0.0204], ["Dy", 0.59, 0.7463, 0.0032], ["O", 0.8191, 0.9405, 0.7739], ["O", 0.1982, 0.2548, 0.383], ["Dy", 0.4632, 0.2286, 0.2025], ["O", 0.3519, 0.2939, 0.7096], ["Dy", 0.3675, 0.5838, 0.229], ["O", 0.5302, 0.8262, 0.1801], ["O", 0.5739, 0.5457, 0.2864], ["Si", 0.7608, 0.3, 0.2601], ["O", 0.4251, 0.8564, 0.9846], ["Si", 0.8467, 0.738, 0.1235], ["O", 0.6875, 0.3784, 0.8742], ["Si", 0.6799, 0.5241, 0.1918], ["O", 0.789, 0.2101, 0.1577], ["O", 0.7563, 0.6173, 0.6686], ["O", 0.3714, 0.6934, 0.3754], ["Si", 0.358, 0.8166, 0.8631], ["Dy", 0.9056, 0.0417, 0.1845], ["O", 0.765, 0.4538, 0.5084], ["O", 0.6597, 0.1684, 0.7761], ["Dy", 0.6263, 0.9836, 0.7505], ["Dy", 0.3082, 0.5339, 0.9494], ["O", 0.3696, 0.3769, 0.4853], ["Si", 0.8737, 0.9952, 0.6511], ["O", 0.9886, 0.4645, 0.4135], ["O", 0.1104, 0.2656, 0.7092], ["O", 0.6506, 0.5993, 0.8889], ["Dy", 0.1324, 0.7804, 0.0979], ["Si", 0.4126, 0.9019, 0.6166], ["O", 0.0957, 0.7606, 0.2905], ["O", 0.9623, 0.6609, 0.1141], ["Si", 0.5068, 0.0847, 0.9843], ["O", 0.7932, 0.7882, 0.0008], ["O", 0.8387, 0.2819, 0.3796], ["Si", 0.0397, 0.0487, 0.9591], ["O", 0.3791, 0.3845, 0.2644], ["Si", 0.7555, 0.6003, 0.525], ["O", 0.8646, 0.0044, 0.3744], ["Si", 0.1698, 0.1434, 0.2956], ["O", 0.6274, 0.7966, 0.8015], ["Dy", 0.5481, 0.7638, 0.3803], ["Si", 0.741, 0.9807, 0.4397], ["O", 0.1393, 0.5717, 0.8853], ["O", 0.2002, 0.022, 0.3526], ["O", 0.6351, 0.0562, 0.3872], ["O", 0.2791, 0.9064, 0.5845], ["Si", 0.177, 0.2707, 0.0754], ["Si", 0.4968, 0.045, 0.4278], ["O", 0.267, 0.3275, 0.9736], ["O", 0.6276, 0.455, 0.0816], ["O", 0.4414, 0.9251, 0.3839], ["O", 0.0112, 0.5301, 0.6903], ["Dy", 0.8324, 0.4477, 0.7501], ["O", 0.4779, 0.4432, 0.8972], ["O", 0.9162, 0.3288, 0.5968], ["O", 0.2544, 0.1942, 0.1743], ["O", 0.9574, 0.9042, 0.5895], ["O", 0.8967, 0.5651, 0.8777], ["O", 0.4438, 0.0353, 0.1125], ["O", 0.7521, 0.0202, 0.5794], ["O", 0.4526, 0.6162, 0.0594], ["O", 0.0976, 0.3648, 0.1349], ["Dy", 0.2485, 0.8417, 0.3877], ["O", 0.2797, 0.5135, 0.643], ["O", 0.8985, 0.2792, 0.8154], ["Dy", 0.2305, 0.1893, 0.8263], ["Si", 0.4194, 0.8925, 0.1285], ["Dy", 0.1183, 0.8663, 0.697], ["O", 0.944, 0.1149, 0.6579], ["O", 0.2214, 0.8256, 0.8786], ["O", 0.486, 0.7899, 0.5833], ["O", 0.0994, 0.028, 0.8295], ["O", 0.2951, 0.8519, 0.1799], ["O", 0.7118, 0.8452, 0.4422], ["Dy", 0.9483, 0.8168, 0.4053], ["Si", 0.8864, 0.3812, 0.4658], ["Dy", 0.7598, 0.1937, 0.9395], ["Si", 0.6074, 0.4747, 0.9409], ["O", 0.1175, 0.7482, 0.5311], ["O", 0.6232, 0.3038, 0.3002], ["O", 0.8678, 0.8406, 0.2149], ["O", 0.212, 0.5984, 0.1209], ["O", 0.0551, 0.9522, 0.0636], ["O", 0.7889, 0.4425, 0.2307], ["O", 0.4917, 0.0217, 0.5779], ["O", 0.9039, 0.0806, 0.9781], ["O", 0.6176, 0.6125, 0.4989], ["Dy", 0.5184, 0.2808, 0.8057], ["Dy", 0.5633, 0.4267, 0.4401], ["Dy", 0.0569, 0.5197, 0.2196], ["Si", 0.2795, 0.369, 0.3714], ["O", 0.3986, 0.6875, 0.8307], ["O", 0.5079, 0.4428, 0.6415], ["O", 0.6157, 0.0067, 0.9497], ["O", 0.042, 0.1456, 0.2438], ["O", 0.2101, 0.4889, 0.3608], ["O", 0.4155, 0.1187, 0.8807], ["Dy", 0.5479, 0.6514, 0.705], ["Dy", 0.8143, 0.7453, 0.8174], ["O", 0.4382, 0.1583, 0.3781], ["O", 0.729, 0.6541, 0.1623], ["Dy", 0.1269, 0.5653, 0.5357], ["Si", 0.0252, 0.5987, 0.8164], ["Si", 0.9753, 0.2426, 0.6994], ["Si", 0.3665, 0.4107, 0.6286], ["O", 0.1138, 0.171, 0.9929], ["O", 0.0088, 0.7374, 0.7884], ["O", 0.4186, 0.9097, 0.7632], ["O", 0.8576, 0.6579, 0.4479]]}, "run_times": ["r²SCAN and HSE06 on the channel's crystal in our DFT code (4 atoms): 11 s on 16 vCPUs (Intel Xeon).", "melt, quench and vibrations of the glass with PET-MAD, 6 runs (110 atoms): 1,764 to 3,794 s each on 4 vCPUs (AMD EPYC).", "r²SCAN relaxation of the glass in our DFT code, 6 runs (110 atoms): 126 to 556 s each on 16 vCPUs (AMD EPYC, Intel Xeon).", "levels of the glass in our DFT code, once with HSE06 and twice with dielectric-dependent PBE0, 6 runs (110 atoms): 210 to 660 s each on 16 vCPUs (AMD EPYC, Intel Xeon).", "melt and quench of the insulator on the channel with PET-MAD, 10 runs (287 atoms): 1,273 to 1,642 s each on 16 vCPUs (AMD EPYC, Intel Xeon).", "r²SCAN relaxation of the stack in our DFT code, 10 runs (377 atoms): 651 to 1,443 s each on 16 vCPUs (Intel Xeon)."]}